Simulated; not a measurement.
{"formula": "CrGeOS", "space_group": "P1", "property": "relaxed structure and formation energy", "method": {"name": "r²SCAN", "program": "dft", "known_error": "On compounds other than oxides and halides in our tests, it missed measured formation enthalpies by 0.06 eV per atom and volumes by 1.6% on average. Its competing phases and elements may have used any of our builds. Put on one zero, their energies agreed within 0.13 meV per atom in nine of ten, but about one magnetic run in fifty ended in another state."}, "notes": ["The hull is built from a list of measured and predicted phases of these elements, in the same method. Most of those were relaxed by a learned potential and then loosely by DFT, which in a few left the potential's cell as it was.", "In our tests the cohesive energies of 22 transition metals missed by 0.4 eV per atom on average, and a compound carries its elements' errors in proportion.", "Our list of phases has no other structure of this formula, so none was compared.", "Its gap is called direct or indirect in the zone of the magnetic cell, which is twice as large as the crystal's primitive cell and folds its bands.", "r²SCAN can choose the wrong magnetic order, or give one to a crystal that really has none."], "caution": "Some of these results are doubtful; see the notes after them.", "structure": {"cell": {"a": 3.201, "b": 4.836, "c": 5.116, "alpha": 108.4, "beta": 90.17, "gamma": 109.07}, "sites": [["Cr", "1a", 0, 0, 0], ["Ge", "1a", 0.8328, 0.6645, 0.373], ["O", "1a", 0.6264, 0.2548, 0.1699], ["S", "1a", 0.31, 0.6146, 0.7209]], "relaxed_in": "r²SCAN", "before_relaxation": {"source": "a calculated one from the Alexandria database", "space_group": "Cm", "cell": {"a": 7.082, "b": 3.628, "c": 6.552, "beta": 110.86}, "sites": [["Cr", "2a", 0, 0, 0], ["Ge", "2a", 0.1128, 0, 0.5219], ["O", "2a", 0.9555, 0, 0.6839], ["S", "2a", 0.3984, 0, 0.1883]]}}, "values": {"formation_energy_eV_per_atom": -0.933, "energy_above_hull_meV_per_atom": 375, "cohesive_energy_eV_per_atom": 4.22, "band_gap_eV": 0.71, "gap_is_direct": false, "least_direct_gap_eV": 0.88, "density_g_per_cm3": 4.07, "volume_Å3_per_atom": 17.64, "magnetic_order": "antiferromagnetic", "kind_of_order_is_decided_in_this_method": true, "net_moment_μB_per_formula_unit": 0.0, "dimensions_of_bonding": 3, "is_polar": true, "nearest_neighbours_Å": {"Ge–O": 1.81, "Cr–O": 2.0, "Cr–S": 2.45}, "neighbours": {"Cr": "2 O at 2.00 Å (106° apart), 2 S at 2.45 and 2.46 Å and 1 Ge at 2.82 Å", "Ge": "1 O at 1.81 Å, 2 S at 2.46 Å and 1 Cr at 2.82 Å", "O": "1 Ge at 1.81 Å and 2 Cr at 2.00 Å", "S": "2 Cr at 2.45 and 2.46 Å and 2 Ge at 2.46 Å"}, "shortest_distances_of_other_pairs_Å": {"Cr–Cr": 3.2, "Ge–Ge": 3.2}, "lowest_mixture_of_other_formulas": [{"formula": "Cr2O3", "space_group": "R-3c", "share_of_atoms": 0.417, "formation_energy_eV_per_atom": -2.435, "structure_is_from": "the Materials Project"}, {"formula": "Cr2S3", "space_group": "R-3", "share_of_atoms": 0.208, "formation_energy_eV_per_atom": -1.044, "structure_is_from": "the Materials Project"}, {"formula": "GeS2", "space_group": "P2_1/c", "share_of_atoms": 0.188, "formation_energy_eV_per_atom": -0.402, "structure_is_from": "the Materials Project"}, {"formula": "Ge", "share_of_atoms": 0.188}], "energy_above_that_mixture_meV_per_atom": 375}, "notes_on_the_results": {"notes": ["A learned potential took the first steps in at least one of the crystal's relaxations, and DFT finished the one that gave this structure. No distortion of lower symmetry was looked for, except any that an order of spins or orbitals brings, so the crystal may be unstable against one.", "The crystal's relaxation moved far from the starting structure.", "The crystal's structure is within 0.1 Å of space group Cm.", "The crystal's relaxation began in space group Cm with 4 atoms in the primitive cell, and didn't keep that symmetry.", "Through its 2 O and 2 S, Cr shares edges with 2 Cr and 1 Ge, and corners with 4 Ge. Through its 1 O and 2 S, Ge shares an edge with 1 Cr, and corners with 4 Cr and 2 Ge (Ge–S–Ge 81°).", "The formation energy is relative to antiferromagnetic bcc Cr, diamond Ge, O₂ molecules and orthorhombic S₈.", "Without a U, the gap in r²SCAN of a compound with moments on an open d shell can be several times too narrow."]}, "run_times": {"relaxation_and_ground_state": ["The learned potential PET-OMat, first guess at the structure, which DFT may not use (4 atoms): 10 s on 4 vCPUs (AMD EPYC).", "r²SCAN single point, 15 runs (4 atoms): from 16 s (120 k-points, spin-polarised) to 58 s (768 k-points, spin-polarised, light settings) on 4 vCPUs (Intel Xeon), summing to 8.2 min.", "r²SCAN single point, 23 runs (spin-polarised): from 9 s (8 atoms, 363 k-points, light settings) to 96 s (8 atoms, 1,600 k-points) on 16 vCPUs (Intel Xeon), summing to 11 min.", "r²SCAN relaxation, 18 runs (spin-polarised): from 12 s (8 atoms, 150 k-points, 2 steps) to 4.6 min (4 atoms, 2,916 k-points, 22 steps) on 16 vCPUs (Intel Xeon), summing to 28 min.", "r²SCAN relaxation, 2 runs (4 atoms, spin-polarised): 23 s (196 k-points, 3 steps) and 43 s (192 k-points, 8 steps) on 4 vCPUs (Intel Xeon).", "r²SCAN single point, 19 runs (spin-polarised): from 10 s (4 atoms, 192 k-points, light settings) to 2.5 min (8 atoms, 96 k-points, light settings) on 4 vCPUs (Intel Xeon), summing to 12 min.", "r²SCAN relaxation, 2 runs (8 atoms, spin-polarised): 37 s (144 k-points, 2 steps) and 56 s (140 k-points, 6 steps) on 4 vCPUs (Intel Xeon).", "r²SCAN single point with band energies, 3 runs (8 atoms, 288 k-points, spin-polarised): from 77 s (bands at 75 k-points) to 3.2 min (bands at 455 k-points) on 4 vCPUs (Intel Xeon), summing to 7.0 min.", "Together these used 12 vCPU-hours."]}}